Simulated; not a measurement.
{"reaction": "MgEt2 → MgEt + Et", "what": "Loss of Et from diethylmagnesium as a radical, in the gas", "ligands": {"Et": "ethyl"}, "about": "Each species is calculated as one uncharged molecule in vacuum, in its lowest form found, whatever its form in a real solid, liquid or vapour. Molecules are chosen to fill series, and some have never been made.", "series": ["Loss of Et from MEt2 as a radical, in the gas", "Loss of X from MgX2 as a radical, in the gas", "Loss of Et from MgEtZ as a radical, in the gas"], "method": {"program": "The DFT code, in Gaussian basis sets, with all electrons and scalar relativity (X2C).", "structures": "Shapes, conformers and spins were searched with the learned potential OrbMol-v2. The lowest few of each spin were then relaxed in PBE0-D3(BJ), which also gave the harmonic vibrations. That used x2c-TZVPPall on C and H, and the energies' basis on other atoms.", "energies": "Single points on those structures, each with a search for lower electronic states, in x2c-TZVPPall (quadruple zeta from K on) with added diffuse functions, and with no counterpoise correction. Open shells are unrestricted, and so is a singlet where that lowers it. Each species has the spin that is lowest in ωB97M-V, which is the main method. ωB97M(2) is a double hybrid.", "CCSD(T)": "On restricted Hartree–Fock orbitals, in x2c-TZVPPall, plus MP2's change on going to x2c-QZVPPall with added diffuse functions. Hf to Hg instead have cc-pwCVTZ-PP and cc-pwCVQZ-PP, with core potentials. The valence is correlated, with any shells just under it, and the rest is frozen. It isn't extrapolated to a complete basis.", "thermal_terms": "An ideal gas at 1 bar, of rigid rotors with PBE0-D3(BJ)'s unscaled harmonic vibrations. The entropy of modes under about 100 cm⁻¹ is damped by Grimme's formula. Only one conformer counts, so entropies and free energies of floppy molecules are rough. All the methods share these terms, and the spin–orbit shift.", "charges_and_bond_orders": "Intrinsic charges and spin populations come from the DFT code's own form of intrinsic atomic orbitals, and bond orders are Wiberg–Mayer indices in similar orbitals.", "spin_orbit_coupling": "Only degenerate radicals' first-order lowering is counted, from their PBE0 orbitals, or for a free atom from the DFT code's built-in PBE atom."}, "check_against_measurements": "This reaction counts as unchecked, as the check had too few cases like it. On 36 measured main-group bond enthalpies (nearly all to H, halogens or alkyls, and none of them to Ga or In), ωB97M-V is off by a mean of 10 kJ/mol (3.1%), and passes the marks that were set beforehand.", "check_of_the_search": "Of 139 random reactions that were searched again, with 2.5 times the effort and other random starts, 0 of 263 species and 2 of 32 saddles came out over 4 kJ/mol lower. The largest fall in a barrier was 41 kJ/mol (13%). The reaction enthalpies moved by a mean of 0.1 kJ/mol (0.04%). That leaves out 1 whose repeat hadn't ended.", "products_less_reactants": {"enthalpy_at_298_K_kJ_per_mol": {"ωB97M-V": 236.0, "PBE0-D3(BJ)": 211.8, "r²SCAN-D4": 199.8, "ωB97M(2)": 231.8, "CCSD(T)": 234.2}, "agreement": "The 5 values agree on its sign. They span 36 kJ/mol, or 15% of ωB97M-V's.", "its_parts_kJ_per_mol": {"ωB97M-V electronic energy": 246.2, "spin–orbit shift": 0.0, "PBE0-D3(BJ) zero-point energy": -12.3, "heating to 298 K": 2.0}, "PBE0-D3(BJ)_entropy_at_298_K_J_per_mol_K": 170, "ωB97M-V_Gibbs_energy_at_1_bar_kJ_per_mol": {"298 K": 185, "500 K": 149, "700 K": 113}, "D3(BJ)_dispersion's_part_of_PBE0's_value_kJ_per_mol": 3.5}, "the_broken_bond_in_PBE0-D3(BJ)": {"ligand": "Et", "distances_Å": {"Mg–C": 2.104}, "bond_order": 0.49, "relaxed_force_constant_N_per_m": 148, "ligand's_intrinsic_charge_e": -0.68, "ligand's_Bader_charge_e": -0.77, "electronic_energy_to_part_the_unrelaxed_fragments_kJ_per_mol": 264, "their_relaxation_afterwards_kJ_per_mol": {"the rest": -1, "the ligand": -42}}, "ceilings_on_the_rate": {"method": "A rough ceiling, as no path was searched: the equilibrium constant, times the rate at which the two products would rejoin if every collision of hard spheres 5 Å across did so, and at most kT/h. A barrier to rejoining, a change of spin or the need to line up makes the real rate lower, perhaps by powers of ten. It's the forward rate alone, in the high-pressure limit, so a small molecule at a reactor's pressure can be far slower, and a surface far faster. The rates aren't checked against measurements, and an error of 10 kJ/mol changes one 8-fold at 300 °C. The methods share their entropies, whose error can be tenfold too, and isn't in the spread.", "200 °C": {"log10_of_the_rate_per_s": {"ωB97M-V": -7.0, "PBE0-D3(BJ)": -4.4, "r²SCAN-D4": -3.0, "ωB97M(2)": -6.6, "CCSD(T)": -6.8}, "spread_across_methods_in_powers_of_ten": 4.0, "in_ωB97M-V": {"set_by": "the products' parting", "ΔH_kJ_per_mol": 235, "log10_of_the_prefactor_of_exp(−ΔH/RT)_per_s": 18.9}}, "300 °C": {"log10_of_the_rate_per_s": {"ωB97M-V": -2.5, "PBE0-D3(BJ)": -0.3, "r²SCAN-D4": 0.8, "ωB97M(2)": -2.1, "CCSD(T)": -2.3}, "spread_across_methods_in_powers_of_ten": 3.3, "in_ωB97M-V": {"set_by": "the products' parting", "ΔH_kJ_per_mol": 234, "log10_of_the_prefactor_of_exp(−ΔH/RT)_per_s": 18.9}}, "400 °C": {"log10_of_the_rate_per_s": {"ωB97M-V": 0.7, "PBE0-D3(BJ)": 2.6, "r²SCAN-D4": 3.6, "ωB97M(2)": 1.1, "CCSD(T)": 0.9}, "spread_across_methods_in_powers_of_ten": 2.8, "in_ωB97M-V": {"set_by": "the products' parting", "ΔH_kJ_per_mol": 233, "log10_of_the_prefactor_of_exp(−ΔH/RT)_per_s": 18.8}}}, "species": [{"species": "MgEt2", "name": "diethylmagnesium", "formula": "C4H10Mg", "spin": "singlet", "starts_relaxed": {"by the learned potential": 32, "by DFT, until clearly higher": 2}, "in_PBE0-D3(BJ)": {"bonds_to_the_centre": [{"ligand": "Et", "count": 2, "distances_Å": {"Mg–C": 2.104}, "bond_order": 0.49, "relaxed_force_constant_N_per_m": 148, "ligand's_intrinsic_charge_e": -0.68}], "angles_degrees": {"C–Mg–C": [179]}, "centre's_charge_e": {"intrinsic": 1.35, "Bader": 1.53}, "dipole_moment_D": 0.41, "highest_filled_level_eV": -5.89, "orbital_gap_eV": 5.23, "zero_point_energy_kJ_per_mol": 333.1, "entropy_at_298_K_J_per_mol_K": 377, "strongest_harmonic_infrared_bands_[cm⁻¹,km/mol]": [[555, 92], [591, 61], [3009, 221], [3064, 84], [3086, 102]], "atoms_Å": "Mg 0.000 0.000 0.000; C -1.788 -1.910 1.653; C -1.390 -0.438 1.518; H -2.243 -2.298 0.736; H -2.513 -2.083 2.457; H -0.928 -2.551 1.867; H -0.984 -0.080 2.473; H -2.287 0.170 1.351; C 1.889 -0.811 -2.314; C 1.393 0.403 -1.524; H 2.386 -1.544 -1.671; H 1.071 -1.339 -2.812; H 2.610 -0.544 -3.096; H 2.249 0.924 -1.079; H 0.950 1.132 -2.214"}}, {"species": "MgEt", "name": "ethylmagnesium", "formula": "C2H5Mg", "spin": "doublet", "⟨S²⟩_in_ωB97M-V": 0.756, "starts_relaxed": {"by the learned potential": 16, "by DFT, until clearly higher": 3}, "in_PBE0-D3(BJ)": {"bonds_to_the_centre": [{"ligand": "Et", "count": 1, "distances_Å": {"Mg–C": 2.143}, "bond_order": 0.54, "relaxed_force_constant_N_per_m": 114, "ligand's_intrinsic_charge_e": -0.65}], "centre's_charge_e": {"intrinsic": 0.66, "Bader": 0.68}, "centre's_intrinsic_spin_population": 0.66, "dipole_moment_D": 0.53, "highest_filled_level_eV": -4.64, "orbital_gap_eV": 2.63, "zero_point_energy_kJ_per_mol": 165.0, "entropy_at_298_K_J_per_mol_K": 291, "strongest_harmonic_infrared_bands_[cm⁻¹,km/mol]": [[1119, 80], [3008, 66], [3024, 38], [3066, 31], [3095, 47]], "atoms_Å": "Mg 0.000 0.000 0.000; C 0.896 0.677 -2.901; C 0.730 1.315 -1.528; H -0.049 0.285 -3.289; H 1.599 -0.160 -2.882; H 1.271 1.385 -3.648; H 0.032 2.158 -1.567; H 1.682 1.714 -1.162"}}, {"species": "Et", "name": "ethyl radical", "formula": "C2H5", "smiles": "[CH2]C", "spin": "doublet", "⟨S²⟩_in_ωB97M-V": 0.753}], "run_times": ["search over shapes, conformers and spins, with the learned potential OrbMol-v2, 3 runs (7 to 15 atoms): 14 to 70 s each on 4 vCPUs (AMD EPYC, Intel Xeon).", "PBE0-D3(BJ) relaxations and vibrations, in the DFT code, 3 runs (7 to 15 atoms): 20 to 78 s each on 4 vCPUs (AMD EPYC).", "single points in four functionals, with PBE0's charges and bond orders, in the DFT code, 3 runs (7 to 15 atoms): 19 to 72 s each on 4 vCPUs (AMD EPYC).", "CCSD(T) in a triple-zeta basis, and MP2 in a quadruple-zeta one, in the DFT code (15 atoms): 61 s on 16 vCPUs (AMD EPYC).", "CCSD(T) in a triple-zeta basis, and MP2 in a quadruple-zeta one, in the DFT code (8 atoms): 38 s on 8 vCPUs (AMD EPYC).", "CCSD(T) in a triple-zeta basis, and MP2 in a quadruple-zeta one, in the DFT code (7 atoms): 9 s on 4 vCPUs (AMD EPYC).", "PBE0-D3(BJ) single points of the two unrelaxed fragments, in the DFT code (8 atoms): 5 s on 4 vCPUs (AMD EPYC)."]}